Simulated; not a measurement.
{"formula": "RaNiCm2O5", "space_group": "Immm", "property": "effective masses", "method": {"name": "r²SCAN+U without spin–orbit coupling or phonons, as the bare bands' conductivity masses, averaged over each edge's carriers at 300 K", "program": "The DFT code and BoltzTraP2 26.3.1"}, "notes": ["A carrier's mass is the harmonic mean over directions.", "The distance to the next band is the least at one k-point, among the states within 0.1 eV of the edge.", "The masses are averaged over magnetic domains.", "The moments are held in their order, which a real crystal may have lost at 300 K. Another order, even of nearly the same energy, can halve or double a heavy mass.", "These masses can depend strongly on the U, and with the same U two codes differed by a quarter in one of our tests. Real carriers in such a crystal may hop as small polarons, which are left out.", "In reality an actinide's 5f bands are much changed by spin–orbit coupling and by correlation, which are left out, so the figures for any edge that is made of them are only a rough guide.", "The remaining notes are on the crystal's structure and ground state.", "Nearly all the compounds of Cm and Ra from which the hull is built are copies of like elements' compounds, so a missing competing phase is likelier than usual.", "In our tests on oxides, the gap in r²SCAN with a U missed measured ones by 0.5 eV on average, and was about as often too wide as too narrow.", "With spin–orbit coupling a gap in r²SCAN+U is usually too narrow, so it needn't be nearer the real one than the gap without.", "r²SCAN+U can choose the wrong magnetic order, or give one to a crystal that really has none."], "caution": "Some of these results are doubtful; see the notes after them.", "structure": {"cell": {"a": 3.859, "b": 5.953, "c": 11.654}, "sites": [["Ra", "2a", 0, 0, 0], ["Ni", "2c", 0.5, 0.5, 0], ["Cm", "4j", 0.5, 0, 0.2958], ["O", "2d", 0.5, 0, 0.5], ["O", "8l", 0, 0.2374, 0.3535]], "relaxed_in": "r²SCAN+U (U = 2.4 eV on Ni)", "starting_structure": "a guess, made by putting other elements into another crystal's structure, with its cell estimated from like compounds, by learned potentials and a fit to DFT's volumes"}, "values": {"electron_mass_mₑ": 1.0, "electron_masses_by_direction_mₑ": {"along c": 0.7, "along b": 1.1, "along a": 1.6}, "electron_density_of_states_mass_mₑ": 1.0, "effective_density_of_conduction_states_at_300_K_per_cm3": 2.5e+19, "distance_to_the_next_conduction_band_of_its_spin_eV": 0.44, "hole_mass_mₑ": 3.2, "hole_masses_by_direction_mₑ": {"along c": 2.2, "along b": 3.8, "along a": 4.6}, "hole_density_of_states_mass_mₑ": 3.3, "effective_density_of_valence_states_at_300_K_per_cm3": 1.5e+20, "distance_to_the_next_valence_band_of_its_spin_eV": 0.02}, "ground_state": {"method": "r²SCAN+U", "program": "dft", "energy_above_hull_meV_per_atom": 0, "magnetic_order": "antiferromagnetic"}, "notes_on_the_results": {"notes": ["HSE06 puts a band edge in another valley, so the masses may differ from these.", "The magnetic cell is twice as large as the crystal's primitive cell. That folds the bands, so the next band can be the same one, brought from another wavevector."], "on_the_method": {"known_error": "We have no test on magnets or on bands as narrow as its holes', whose masses depend strongly on the functional and the U, and whose real carriers often hop as small polarons."}}, "run_times": {"this_property": ["r²SCAN+U single point with band energies, 5 runs (18 atoms, 162 k-points, spin-polarised): from 31 s (bands at 72 k-points) to 3.4 min (bands at 320 k-points) on 16 vCPUs, summing to 10 min.", "BoltzTraP2, band interpolation and Boltzmann transport (18 atoms, 16 bands, 459 irreducible k-points): 13 s on 4 vCPUs (AMD EPYC).", "Together these used 2.7 vCPU-hours."]}}